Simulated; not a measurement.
{"formula": "InP", "crystal": "InP", "space_group": "F-43m", "property": "how much a point defect lowers the lattice thermal conductivity", "of": {"defect": "a vacancy on P's site", "site": "4c (0.25, 0.25, 0.25)", "charge": 1, "unpaired_electrons": 0, "masses_amu": {"P": 31.0}, "1e20_per_cm3_as_percent_of_the_atoms": 0.26}, "series": ["Defects on P's site in InP, at a charge of +1, as scatterers of heat", "A vacancy on P's site in InP, at each charge, as a scatterer of heat", "A vacancy on P's site in different crystals, at a charge of +1, as a scatterer of heat"], "method": {"programs": "VASP 6.6.1 for the forces, phono3py 4.13 for three-phonon scattering and the Boltzmann equation, FourPhonon 1.3 for four-phonon scattering, and our own scripts for the sum over the three lowest branches, isotope scattering (by Tamura's formula), relaxations, force constants and T-matrix", "steps": ["The defect was relaxed in r²SCAN from only 3 starting structures, which ended within 0.01 eV of each other, and the lowest was kept, so a lower structure may have been missed. Its charge and spin were chosen to give a closed shell, and we haven't checked that this charge is the stable one at any Fermi level.", "It was relaxed in r²SCAN in supercells of 64 and 216 sites, and from r²SCAN's structure in HSE06 and in PBEsol in 64, each at that method's own lattice constants, in a uniform background charge. Since one k-point can distort a defect in the small supercell, r²SCAN relaxed it there with 4 symmetric ones, and the force that one alone then leaves was taken out of the other two methods' relaxations. Its distances and stretching constants are given for the large supercell in r²SCAN, and for the small one in the other two.", "In each of those, force constants were calculated for the first neighbours of the vacant site, and for any far-moved or spin-bearing atoms and their neighbours, by moves of ±0.02 Å, with symmetry used for equivalent atoms. HSE06 and PBEsol take the change from the small supercell to the large one from r²SCAN. Further out, to about 12 Å, the change in the force constants comes from the defect's strain and the pure crystal's third-order constants.", "Each phonon's rate of scattering is the T-matrix's, which holds to all orders for one defect in an endless crystal (after Mingo and others, 2010). It's averaged over the defect's orientations, multiplied by the concentration, and added to the phonon's other rates. A rate that is given for a frequency is a weighted mean over the phonons within about 12% of it, each scaled to it as the fourth power (or within about 20% and as the square, for the pure crystal's). So near a sharp resonance it can be far from the rate at that very frequency. Mass and bonds interfere, so their separate parts don't add up to the whole. A resonance here is a frequency at which one scattering channel's phase shift rises through an odd multiple of π/2, where that channel scatters as strongly as it can. It may be sharp or very broad, and is counted only if the shift goes on by at least 0.1π before it falls back. The shifts are found with the crystal's spectrum smoothed over about 0.2% of its highest frequency, so a resonance that needs a sharper feature of that spectrum, such as a flat band's edge, isn't counted. In 200 tests on coarser grids of frequencies and wavevectors, 96% gave the same result within 3%. In the others the lowest resonance moved by up to 60%, or was found on only one grid.", "The pure crystal was relaxed in each method, at 0 K and with no thermal expansion. HSE06's was relaxed in r²SCAN with the hybrid's change in the forces and stress added, as found in a supercell of 64 atoms.", "Its harmonic force constants come from moving each atom by ±0.02 Å, in r²SCAN in a supercell of 216 atoms. HSE06's and PBEsol's are those, plus the method's own difference from r²SCAN in 64 atoms. Each supercell has one k-point, away from Γ, and a cutoff of 420 eV. The host's In has its d shell in the PAW core. The dipoles' long-range part has VASP's Born charges in PBEsol, and the electronic permittivity in r²SCAN from our DFT code. It's multiplied by 1.01 in HSE06 and 0.87 in PBEsol, as fitted to their distant force constants.", "Its third- and fourth-order constants were fitted to the forces in small, randomly shaken supercells, in r²SCAN and in PBEsol. HSE06 has no fit of its own. It takes r²SCAN's, with the third order multiplied by 1.04, the ratio of the two methods' cubic forces in one shaken supercell.", "The conductivity is the lattice's alone, with three-phonon, four-phonon and natural isotope scattering, and is a mean over directions unless one is named. Relaxation times were summed over a mesh of 29,791 wavevectors, except in the three lowest branches, which our own script summed over 6,000 distinct ones that crowd towards Γ. There the three- and four-phonon rates are interpolated, with the three-phonon ones near Γ calculated on meshes two and four times as fine. For longer waves than were calculated, both are taken to fall as the square of the frequency. What the full solution of the Boltzmann equation adds to the relaxation times' result was taken from a mesh of 9,261 wavevectors, and the tunnelling between branches was added."], "known_error": "This method missed our pass mark against measurements at 300 K. For 11 impurities that give few free carriers, r²SCAN's added thermal resistivity is typically off by a factor of 1.6, either way, where the mark was 1.5. The worst three are off by 2.5 to 3, and the conductivity itself typically by 22%. Of 21 pairs of their samples that differ clearly, 15 are in the right order. A twelfth impurity gave no result. It's much worse for dopants that give free carriers. For five in Si, 3C-SiC and GaN, the measured added resistivity is typically four times r²SCAN's, and can be far more, probably because the carriers' own scattering is left out. So these values aren't those of a crystal with that many free carriers. The change in the force constants is cut off beyond the nearest atoms, in every method alike. Against r²SCAN's own forces for a frozen sound wave, on ten dopants, that put the bonds' part of the scattering off by about 10% in the middle of the acoustic band, and by a typical factor of 1.5 (2.7 at worst) at the lowest frequencies tested, either way. Against published calculations of 12 defects, r²SCAN's added resistivity is within 40% for nine. For three shallow dopants it's about two to four times smaller than theirs, which we haven't explained."}, "results": {"r²SCAN": {"mean_conductivity_at_300_K_without_free_carriers_W_per_m_K": {"pure": 63.4, "1e17 per cm³": 62.2, "1e18 per cm³": 54.2, "1e19 per cm³": 33.4, "1e20 per cm³": 14.0, "1e21 per cm³": 4.72}, "defects_per_cm3_that_lower_it_by": {"a tenth": 6.1e+17, "half": 1.2e+19}, "with_1e20_defects_per_cm3": {"fall_at_300_K_percent": 78, "added_thermal_resistivity_at_300_K_m_K_per_kW": 55, "other_conductivities_W_per_m_K": {"at 200 K": {"pure": 114, "with_defects": 18.4}, "at 400 K": {"pure": 41.8, "with_defects": 11.6}, "at 600 K": {"pure": 23.1, "with_defects": 8.61}, "with boundaries that limit free paths to 20 nm, at 300 K": {"pure": 5.05, "with_defects": 3.26}, "with boundaries that limit free paths to 100 nm, at 300 K": {"pure": 14.2, "with_defects": 5.59}, "with boundaries that limit free paths to 1000 nm, at 300 K": {"pure": 36.9, "with_defects": 8.06}}, "below_which_half_of_the_heat_is_carried_by_relaxation_times_at_300_K": {"frequency_THz": {"pure": 1.5}, "free_path_nm": {"pure": 620}}, "mean_scattering_rates_of_phonons_at_300_K_per_ns": {"0.5 THz": {"by_the_defects": 0.47, "in_the_pure_crystal": 1.2}, "1 THz": {"by_the_defects": 140, "in_the_pure_crystal": 5.0}, "1.5 THz": {"by_the_defects": 44, "in_the_pure_crystal": 5.9}, "2 THz": {"by_the_defects": 56, "in_the_pure_crystal": 20}}}, "lowest_resonance": {"frequency_THz": 1.0}, "the_neighbours_of_the_empty_site": [{"to": "2 In", "distance_Å": 2.16}, {"to": "2 In", "distance_Å": 2.93}], "P's_neighbours_in_the_pure_crystal": [{"to": "4 In", "distance_Å": 2.58, "stretching_constant_eV_per_Å2": 5.6}]}, "HSE06": {"mean_conductivity_at_300_K_without_free_carriers_W_per_m_K": {"pure": 70.2, "1e17 per cm³": 68.5, "1e18 per cm³": 58.8, "1e19 per cm³": 35.7, "1e20 per cm³": 15.1, "1e21 per cm³": 5.08}, "defects_per_cm3_that_lower_it_by": {"a tenth": 5.1e+17, "half": 1.1e+19}, "with_1e20_defects_per_cm3": {"fall_at_300_K_percent": 78, "added_thermal_resistivity_at_300_K_m_K_per_kW": 52, "other_conductivities_W_per_m_K": {"at 200 K": {"pure": 124, "with_defects": 19.8}, "at 400 K": {"pure": 46.4, "with_defects": 12.5}, "at 600 K": {"pure": 26.5, "with_defects": 9.31}, "with boundaries that limit free paths to 20 nm, at 300 K": {"pure": 5.17, "with_defects": 3.33}, "with boundaries that limit free paths to 100 nm, at 300 K": {"pure": 14.8, "with_defects": 5.77}, "with boundaries that limit free paths to 1000 nm, at 300 K": {"pure": 39.8, "with_defects": 8.46}}, "below_which_half_of_the_heat_is_carried_by_relaxation_times_at_300_K": {"frequency_THz": {"pure": 1.6}, "free_path_nm": {"pure": 690}}, "mean_scattering_rates_of_phonons_at_300_K_per_ns": {"0.5 THz": {"by_the_defects": 0.38, "in_the_pure_crystal": 1.1}, "1 THz": {"by_the_defects": 66, "in_the_pure_crystal": 4.9}, "1.5 THz": {"by_the_defects": 53, "in_the_pure_crystal": 4.6}, "2 THz": {"by_the_defects": 53, "in_the_pure_crystal": 17}}}, "lowest_resonance": {"frequency_THz": 1.1}, "the_neighbours_of_the_empty_site": [{"to": "2 In", "distance_Å": 2.18}, {"to": "2 In", "distance_Å": 2.96}], "P's_neighbours_in_the_pure_crystal": [{"to": "4 In", "distance_Å": 2.56, "stretching_constant_eV_per_Å2": 5.8}]}, "PBEsol": {"mean_conductivity_at_300_K_without_free_carriers_W_per_m_K": {"pure": 52.4, "1e17 per cm³": 51.6, "1e18 per cm³": 45.8, "1e19 per cm³": 28.4, "1e20 per cm³": 11.6, "1e21 per cm³": 3.82}, "defects_per_cm3_that_lower_it_by": {"a tenth": 7.3e+17, "half": 1.3e+19}, "with_1e20_defects_per_cm3": {"fall_at_300_K_percent": 78, "added_thermal_resistivity_at_300_K_m_K_per_kW": 67, "other_conductivities_W_per_m_K": {"at 200 K": {"pure": 97.6, "with_defects": 15.2}, "at 400 K": {"pure": 34.2, "with_defects": 9.6}, "at 600 K": {"pure": 18.5, "with_defects": 7.07}, "with boundaries that limit free paths to 20 nm, at 300 K": {"pure": 4.65, "with_defects": 3.04}, "with boundaries that limit free paths to 100 nm, at 300 K": {"pure": 12.4, "with_defects": 5.05}, "with boundaries that limit free paths to 1000 nm, at 300 K": {"pure": 30.6, "with_defects": 6.9}}, "below_which_half_of_the_heat_is_carried_by_relaxation_times_at_300_K": {"frequency_THz": {"pure": 1.4}, "free_path_nm": {"pure": 630}}, "mean_scattering_rates_of_phonons_at_300_K_per_ns": {"0.5 THz": {"by_the_defects": 1.4, "in_the_pure_crystal": 1.5}, "1 THz": {"by_the_defects": 130, "in_the_pure_crystal": 4.5}, "1.5 THz": {"by_the_defects": 40, "in_the_pure_crystal": 9.6}, "2 THz": {"by_the_defects": 69, "in_the_pure_crystal": 27}}}, "lowest_resonance": {"frequency_THz": 0.85}, "the_neighbours_of_the_empty_site": [{"to": "2 In", "distance_Å": 2.15}, {"to": "2 In", "distance_Å": 2.93}], "P's_neighbours_in_the_pure_crystal": [{"to": "4 In", "distance_Å": 2.57, "stretching_constant_eV_per_Å2": 5.6}]}}, "agreement": "At 300 K, 1e20 of these defects per cm³ lower the mean conductivity by 78% in r²SCAN, 78% in HSE06 and 78% in PBEsol. So the methods roughly agree on the added resistivity, whose largest value is 1.29 times the smallest. The lowest resonance is at 1.0 THz in r²SCAN, 1.1 THz in HSE06 and 0.85 THz in PBEsol.", "structure": {"host": {"cell_in_Å": {"r²SCAN": {"a": 5.947}, "HSE06": {"a": 5.922}, "PBEsol": {"a": 5.932}}, "sites_in_r²SCAN": [["In", "4a", 0.0, 0.0, 0.0], ["P", "4c", 0.25, 0.25, 0.25]], "starting_structure": "a measured one from the Crystallography Open Database"}, "nearby_atoms_in_r²SCAN_in_Å_from_the_empty_site_with_x_along_a_and_y_in_the_plane_of_a_and_b": [["In", 1.17, -1.17, 1.38], ["In", -1.17, 1.17, 1.38], ["In", -1.7, -1.7, -1.67], ["In", 1.7, 1.7, -1.67], ["P", 2.82, -2.82, 0.06], ["P", -2.82, 2.82, 0.06], ["P", 2.91, 0.0, 2.94], ["P", 0.0, -2.91, 2.94], ["P", -2.91, 0.0, 2.94], ["P", 0.0, 2.91, 2.94], ["P", -2.99, 0.03, -2.99], ["P", -0.03, 2.99, -2.99], ["P", 0.03, -2.99, -2.99], ["P", 2.99, -0.03, -2.99], ["P", 3.01, 3.01, 0.04], ["P", -3.01, -3.01, 0.04]]}, "notes": {"on all the methods": ["These values are for this defect alone, spread at random, with no clusters or precipitates. The higher concentrations may be far more than the crystal can dissolve.", "A charged defect comes with free carriers or with other defects that balance its charge, and their own scattering is left out, as is any heat that carriers conduct. For a shallow dopant, the free carriers can scatter more than the dopant does.", "The charge's pull on the ions is included only within the supercell. In 16 tests in r²SCAN, carrying it on to 11 Å by Coulomb's law typically raised the added resistivity by about 10% (from −4 to +21%), so it's probably a little low here, unless other charges screen that pull. The rates at the lowest frequencies typically rose by half, and at most nearly threefold, while some others fell. In 56 more tests it moved the lowest resonance by over 10% in about a tenth, and at most by a factor of two.", "Spin–orbit coupling is left out.", "In r²SCAN, the added resistivity at 1e20 per cm³ changes by 3.1% without the finest mesh of wavevectors, by relaxation times.", "The pure crystal's own force constants and scattering rates were calculated once beforehand, in 161 core-hours, which the runs below leave out.", "VASP prints its BRMIX warning once in a charged cell's first, rough run, since that starts from neutral atoms' density. That one is harmless."], "on r²SCAN": ["Left free, it lost some of the symmetry of r²SCAN's structure in the small supercell, but gained only 1 meV by that. The single k-point lacks that symmetry too and is the likely cause, so it was relaxed again with the symmetry held, and that is the structure used."], "on PBEsol": ["An atom beside the defect is held so loosely that it would move by 0.23 Å (root mean square) along its softest direction at 300 K, against 0.11 Å in the pure crystal. Harmonic force constants describe that poorly, so these values are rough.", "Left free, it lost some of the symmetry of r²SCAN's structure in the small supercell, but gained under 1 meV by that. The single k-point lacks that symmetry too and is the likely cause, so it was relaxed again with the symmetry held, and that is the structure used."]}, "run_times": ["r²SCAN relaxation in VASP, 7 runs (63 to 215 atoms): 256 to 1,294 s each on 32 vCPUs (AMD EPYC).", "r²SCAN relaxation in VASP (63 atoms): 85 s on 16 vCPUs (AMD EPYC).", "r²SCAN force constants in VASP (63 atoms): 1,107 s on 16 vCPUs (AMD EPYC).", "the change in the force constants, and the supercell's stability, 4 runs: 1 to 3 s each on 4 vCPUs (AMD EPYC, Intel Xeon).", "r²SCAN force constants in VASP, 6 runs (215 atoms): 1,004 to 1,771 s each on 32 vCPUs (AMD EPYC, Intel Xeon).", "the T-matrix, and the Boltzmann equation in phono3py, 3 runs: 246 to 464 s each on 16 vCPUs (AMD EPYC, Intel Xeon).", "the scattering's phase shifts, for any resonances, 3 runs: 84 to 87 s each on 16 vCPUs (AMD EPYC).", "HSE06 relaxation in VASP (63 atoms): 456 s on 16 vCPUs (Intel Xeon).", "HSE06 force constants in VASP, 2 runs (63 atoms): 2,202 to 2,254 s each on 16 vCPUs (AMD EPYC, Intel Xeon).", "PBEsol relaxation in VASP, 2 runs (63 atoms): 54 to 130 s each on 16 vCPUs (AMD EPYC, Intel Xeon).", "PBEsol force constants in VASP (63 atoms): 464 s on 16 vCPUs (Intel Xeon)."]}